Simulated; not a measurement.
{"formula": "Mn3Al2Si3O12", "space_group": "Ia-3d", "property": "relaxed structure and ground state", "method": {"name": "AM05", "program": "VASP 6.6.1", "in_general": "The crystal is relaxed with density functional theory in VASP, a plane-wave PAW code, using AM05, a GGA functional, with spin. DFT starts from a learned potential's guess (PET-MAD or PET-OMat) where that lies near the starting structure, and from the starting structure too where the guess goes far. A few collinear magnetic orders are tried wherever a moment survives, and the relaxation keeps the starting symmetry unless such an order lowers it. All this is at 0 K, for perfectly ordered crystals, without zero-point energy, spin–orbit coupling, a Hubbard U or long-range dispersion forces. VASP gives the energies, forces and stresses, and our own optimiser moves the atoms and the cell, with the stress corrected for the finite cutoff."}, "caution": "Some of these results are doubtful; see the notes after them.", "values": {"volume_Å3_per_atom": 9.82, "density_g_per_cm3": 4.18, "band_gap_eV": 2.38, "least_direct_gap_eV": 2.39, "magnetic_order": "antiferromagnetic", "net_spin_moment_μB_per_formula_unit": 0.0, "largest_atomic_spin_moment_μB": 4.23}, "structure": {"cell": {"a": 11.627}, "sites": [["Mn", "24c", 0.125, 0, 0.25], ["Al", "16a", 0, 0, 0], ["Si", "24d", 0.375, 0, 0.25], ["O", "96h", 0.0343, 0.048, 0.6523]], "relaxed_in": "AM05", "starting_structure": "a measured one from the Crystallography Open Database", "before_relaxation": {"space_group": "Ia-3d", "cell": {"a": 11.615}, "sites": [["Mn", "24c", 0.125, 0, 0.25], ["Al", "16a", 0, 0, 0], ["Si", "24d", 0.375, 0, 0.25], ["O", "96h", 0.0348, 0.0479, 0.6523]]}}, "measured": ["Measured at 298 K: a = 11.615 Å (Rodehorst et al., American Mineralogist 87, 542, 2002; COD 9002692). The relaxed volume is 0.3% larger. In the measured cell, the relaxed fractional coordinates put every atom within 0.01 Å of its measured place."], "notes_on_the_results": {"notes": ["Relaxed Mn₃Al₂Si₃O₁₂: space group Ia-3d, 80 atoms in the primitive cell, 9.82 Å³ per atom, 4.18 g/cm³", "Neighbours: Mn has 8 O (4 at 2.24 and 4 at 2.40 Å). Al has 6 O at 1.90 Å [AlO₆ octahedron]. Si has 4 O at 1.65 Å [SiO₄ tetrahedron, angles 100 to 114°]. O has 1 Si at 1.65 Å, 1 Al at 1.90 Å (Si–O–Al 133°) and 2 Mn at 2.24 and 2.40 Å. The shortest Mn–Si distance is 2.91 Å, Mn–Al 3.25 Å, Al–Si 3.25 Å, Mn–Mn 3.56 Å and Si–Si 3.56 Å.", "Elemental O couldn't be calculated in AM05, so there is no formation energy.", "Magnetism: antiferromagnetic, with no net moment. Spins are opposed in 2/3 of the Mn–Mn pairs at 3.56 Å. The moments within atomic spheres, whose radii are about 0.4 of each atom's shortest bond and so grow with it, are Mn ±4.23; O ±0.04 and 0.00 μB. A doubled cell would be over our limit of 80 atoms, so spins that are one cell apart were parallel in every start.", "This is the lowest state found from seven collinear starts. On the structure relaxed from parallel spins, rougher runs with fewer k-points give the states these energies in meV per Mn, by the share of Mn–Mn pairs that are opposed: this order (2/3 at 3.56 Å, 1/3 at 5.44 Å and 2/3 at 5.81 Å), −13.4; 2/3 at 3.56 Å, 1/3 at 5.44 Å and all at 5.81 Å, −13.4; half at 3.56 Å, half at 5.44 Å and none at 5.81 Å, −11.2; 2/3 at 3.56 Å, 2/3 at 5.44 Å and none at 5.81 Å, −10.8; parallel, 0. With the full k-points, and relaxed only where that promised a gain, this state lies 13.5 meV per Mn below parallel spins. Relaxing this order promised next to no gain, so its structure is the one to which the parallel start relaxed. The list leaves out further states, from −8.1 up.", "By our own fit to the orders' energies, the Mn–Mn pairs at 3.56 Å favour opposed spins, yet this order has 1/3 of them parallel. So a non-collinear order, which this search leaves out, may be lower.", "Band gap (AM05): 2.38 eV, indirect. The least direct gap is 2.39 eV, at N."], "on_the_method": {"caveats": ["By our own fit to the orders' energies, the Mn–Mn pairs at 3.56 Å favour opposed spins, yet this order has 1/3 of them parallel. So a non-collinear order, which this search leaves out, may be lower."]}}, "run_times": {"this_calculation": ["The learned potential PET-OMat, first guess at the structure, which DFT may not use (80 atoms): 19 s on 4 vCPUs (Intel Xeon).", "VASP, AM05 single point, 11 runs (80 atoms, spin-polarised): from 5.7 min (2×2×2 k-mesh, light settings) to 17 min (3×3×3 k-mesh) on 32 vCPUs, summing to 1.8 h.", "The learned potential PET-OMat, finite-difference Hessian to precondition DFT's relaxation (80 atoms): 11 s on 4 vCPUs (AMD EPYC).", "VASP, AM05 relaxation (80 atoms, 2×2×2 k-mesh, spin-polarised, 3 steps): 16 min on 32 vCPUs (Intel Xeon).", "VASP, AM05 single point with band energies (80 atoms, 3×3×3 k-mesh, bands at 37 k-points, spin-polarised): 85 min on 32 vCPUs (AMD EPYC).", "Together these used 110 vCPU-hours."]}}